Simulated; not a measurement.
{"formula": "RbGd2Ag3Te5", "space_group": "Cmcm", "property": "effective masses", "method": {"name": "r²SCAN+rVV10 without spin–orbit coupling or phonons, as the bare bands' conductivity masses, averaged over each edge's carriers at 300 K", "program": "The DFT code and BoltzTraP2 26.3.1", "known_error": "We have no test on magnets, whose masses depend strongly on the functional."}, "notes": ["A carrier's mass is the harmonic mean over directions.", "The distance to the next band is the least at one k-point, among the states within 0.1 eV of the edge.", "Spin–orbit coupling on its heavy atoms can change the masses markedly.", "The moments are held in their order, which a real crystal may have lost at 300 K. Another order, even of nearly the same energy, can halve or double a heavy mass.", "The remaining notes are on the crystal's structure and ground state.", "Without spin–orbit coupling, a narrow gap in r²SCAN+rVV10 of a compound of Sb, Te, Hg or Tl can be too wide as well as too narrow.", "With spin–orbit coupling a gap in r²SCAN+rVV10 is usually too narrow, so it needn't be nearer the real one than the gap without.", "r²SCAN+rVV10 can choose the wrong magnetic order, or give one to a crystal that really has none."], "caution": "The crystal's structure or ground state is in some doubt; see the notes after the results.", "structure": {"cell": {"a": 4.552, "b": 15.953, "c": 18.432}, "sites": [["Rb", "4c", 0, 0.0567, 0.25], ["Ag", "4c", 0, 0.3351, 0.25], ["Ag", "8f", 0, 0.4152, 0.528], ["Gd", "8f", 0, 0.1913, 0.5948], ["Te", "4c", 0, 0.7368, 0.25], ["Te", "8f", 0, 0.1734, 0.0728], ["Te", "8f", 0, 0.44, 0.1236]], "relaxed_in": "r²SCAN+rVV10", "starting_structure": "a measured one from the Crystallography Open Database"}, "values": {"electron_mass_mₑ": 0.94, "electron_masses_by_direction_mₑ": {"along a": 0.34, "along c": 7.0, "along b": 7.5}, "electron_density_of_states_mass_mₑ": 1.4, "effective_density_of_conduction_states_at_300_K_per_cm3": 4.3e+19, "distance_to_the_next_conduction_band_of_its_spin_eV": 0.0, "hole_mass_mₑ": 0.43, "hole_masses_by_direction_mₑ": {"along a": 0.2, "along c": 0.7, "along b": 1.8}, "hole_density_of_states_mass_mₑ": 0.58, "effective_density_of_valence_states_at_300_K_per_cm3": 1.1e+19, "distance_to_the_next_valence_band_of_its_spin_eV": 0.0}, "ground_state": {"method": "r²SCAN+rVV10", "program": "dft", "energy_above_hull_meV_per_atom": 0, "magnetic_order": "antiferromagnetic"}, "notes_on_the_results": {"notes": ["The magnetic cell is twice as large as the crystal's primitive cell. That folds the bands, so the next band can be the same one, brought from another wavevector.", "The remaining notes are on the crystal's structure and ground state.", "The ground state's band edges weren't searched for again with spin–orbit coupling, so its gap with that may be too wide."]}, "run_times": {"this_property": ["r²SCAN+rVV10 single point with band energies, 10 runs (44 atoms, 48 k-points, spin-polarised): from 2.2 min (bands at 18 k-points) to 7.1 min (bands at 104 k-points) on 16 vCPUs (AMD EPYC), summing to 55 min.", "BoltzTraP2, band interpolation and Boltzmann transport (44 atoms, 78 bands, 208 irreducible k-points): 38 s on 4 vCPUs (AMD EPYC).", "Together these used 15 vCPU-hours."]}}